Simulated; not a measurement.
{"formula": "GaAs", "space_group": "F-43m", "property": "effective masses", "method": {"name": "r²SCAN without spin–orbit coupling or phonons, as the bare bands' conductivity masses, averaged over each edge's carriers at 300 K", "program": "The DFT code and BoltzTraP2 26.3.1", "known_error": "In our tests against HSE06 with spin–orbit coupling, r²SCAN's mean masses were 8% off for the electrons of 12 semiconductors and 13% off for the holes of nine, which were mostly too light."}, "notes": ["The distance to the next band is the least at one k-point, among the states within 0.1 eV of the edge.", "Spin–orbit coupling splits a degenerate valence top, and in our tests on nine cubic crystals made the holes' density-of-states mass 1.8 times lighter."], "values": {"electron_mass_mₑ": 0.058, "electron_density_of_states_mass_mₑ": 0.054, "effective_density_of_conduction_states_at_300_K_per_cm3": 3.2e+17, "conduction_bottom_at": "Γ", "distance_to_the_next_conduction_band_eV": 2.96, "hole_mass_mₑ": 0.36, "hole_density_of_states_mass_mₑ": 1.2, "effective_density_of_valence_states_at_300_K_per_cm3": 3.4e+19, "valence_top_at": "Γ", "distance_to_the_next_valence_band_eV": 0.0}, "measured": ["The measured electron mass is 0.067 mₑ, at 5 K, by cyclotron resonance, on a single crystal (Xi et al., arXiv:1408.1650, 2014).", "The measured hole mass is 0.51 mₑ, a heavy-hole mass, averaged over directions (quoted by Marsusi et al., arXiv:2209.13522, 2022).", "The measured hole mass is 0.082 mₑ, of the light hole, at 77 K, by cyclotron resonance (quoted by Cox et al., arXiv:1912.01685, 2019).", "Measured: electron mass 0.067 m_e (cubic, 300 K).", "Measured: electron mass 0.0665 m_e (zinc blende, cyclotron resonance).", "Measured: electron mass 0.07 m_e (300 K).", "Measured: hole mass 0.5 m_e (zinc blende).", "Measured: hole mass 0.48 m_e.", "Measured: hole mass 0.45 m_e (valence band mass)."], "structure": {"cell": {"a": 5.666}, "sites": [["Ga", "4a", 0, 0, 0], ["As", "4c", 0.25, 0.25, 0.25]], "relaxed_in": "r²SCAN", "starting_structure": "a measured one from the Crystallography Open Database"}, "ground_state": {"method": "r²SCAN", "program": "dft", "energy_above_hull_meV_per_atom": 0, "magnetic_order": "none"}, "notes_on_the_results": {"notes": ["Three bands meet at the valence top.", "The remaining notes are on the crystal's structure and ground state.", "At its size, the gap in r²SCAN is typically 20 to 40% too narrow, by our tests, and can be under half the real one."]}, "run_times": {"this_property": ["r²SCAN single point with band energies, 6 runs (2 atoms, 8×8×8 k-mesh): from 3 s (bands at 47 k-points) to 10 s (bands at 320 k-points) on 4 vCPUs (Intel Xeon), summing to 36 s.", "BoltzTraP2, band interpolation and Boltzmann transport (2 atoms, 4 bands, 445 irreducible k-points): 37 s on 4 vCPUs (AMD EPYC).", "Together these used 4.9 vCPU-minutes."]}}